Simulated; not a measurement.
{"formula": "W2NiB2", "space_group": "P4/mbm", "property": "optical response and colour of a metal", "method": {"name": "r²SCAN", "program": "dft", "known_error": "In our tests on 21 metals, its reflectance near 633 nm missed the measured one by 4 percentage points in the median, but by 19 to 28 in copper, TiN and AuAl₂, and in an earlier test by 38 in VN."}, "notes": ["The spectrum is that of independent particles, without local fields or spin–orbit coupling. The free electrons' damping isn't calculated, but taken as 0.1 eV. The transitions between bands are smeared by 0.1 eV, and their lifetimes, which would smooth peaks and dips, are left out.", "A reflectance is a flat surface's at normal incidence, and the colour is that of its mirror reflection in daylight. They and ε are means over polarisations. The film is free-standing and has that mean ε, and the sunlight is AM1.5G. The sphere is far smaller than the wavelength, and a value for a range is a mean over photon energy.", "The lowest plasmon is taken as the first energy at which ε₁ rises through zero with an ε₂ under 2, or under 5 if that zero is sharp."], "caution": "The crystal's structure or ground state is in some doubt; see the notes after the results.", "structure": {"cell": {"a": 5.676, "c": 3.202}, "sites": [["W", "4g", 0.1789, 0.6789, 0], ["Ni", "2b", 0, 0, 0.5], ["B", "4h", 0.3877, 0.8877, 0.5]], "relaxed_in": "r²SCAN", "starting_structure": "a calculated one from the Open Quantum Materials Database"}, "values": {"unscreened_plasma_energy_of_free_electrons_eV": 4.48, "least_unscreened_plasma_energy_over_polarisations_eV": 4.37, "polarisation_of_plasmon_and_onset": "none, as they are those of the mean ε", "lowest_plasmon_eV": null, "interband_onset_eV": null, "reflectance_percent": {"450 nm": 50, "550 nm": 53, "633 nm": 58, "650 nm": 58}, "permittivity_at_633_nm": {"ε1": 1.9, "ε2": 27}, "interband_ε2": {"0.5 eV": 54, "0.75 eV": 39, "1 eV": 35, "1.25 eV": 29, "1.5 eV": 30, "2 eV": 26, "3 eV": 16, "5 eV": 12}, "colour_CIELAB": {"L*": 78, "a*": 2, "b*": 4, "C*": 4}, "sunlight_absorbed_by_an_opaque_piece_percent": 42, "daylight_through_a_10_nm_film_percent": 19, "width_of_hyperbolic_range_eV": 0.0, "absorption_of_a_small_sphere_in_water_um2_per_um3": {"400 to 700 nm": 12, "700 to 1350 nm": 4.2}, "mean_interband_ε2_from_800_to_2500_nm": 36}, "ground_state": {"method": "r²SCAN", "program": "dft", "energy_above_hull_meV_per_atom": 91, "magnetic_order": "none"}, "notes_on_the_results": {"notes": ["The free electrons' plasma energy is 4.48 eV (4.5 across c and 4.4 along c). The mean ε₁ first rises through zero at 1.07 eV, but with an ε₂ of 34 that is too damped to count as a plasmon. The mean ε has no plasmon up to 24 eV.", "Up to 8 eV, the mean ε₂ of the transitions between bands has a local peak of 11 at 7.3 eV. It is already over 1 at 0.3 eV, the lowest energy that is looked at, so no onset is given.", "At 633 nm, by axis, ε is 3.1 + 29i across c and −0.41 + 24i along c.", "The absorption of a small sphere of it in water has no strong, clear peak between 0.5 and 5 eV, but rises to 40 μm² per μm³ by 5 eV. The sphere's plasmon needs ε₁ near −3.5 and a small ε₂.", "From 6.70 eV to 7.39 eV, ε₁ is negative for one polarisation and positive for another, and that is the widest of several such stretches. But to count as hyperbolic it has to be larger in size than ε₂ in both, and no such range is 0.05 eV wide. Within that stretch it comes nearest at 7.25 eV, where ε is −2.0 + 9.3i across c and 2.9 + 13i along c.", "The remaining notes are on the crystal's structure and ground state.", "The crystal lies 91 meV per atom above another structure of this formula, one from the Materials Project in space group Immm."]}, "run_times": {"this_property": ["r²SCAN single point with independent-particle optics (10 atoms, 576 k-points, 288-point k-mesh for the optics, 120 bands, k·p interpolation between the k-points): 91 s on 4 vCPUs (Intel Xeon)."]}}